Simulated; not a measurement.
{"formula": "Ba2YZrO6", "space_group": "Fm-3m", "property": "magnetic ground state among collinear orders", "method": {"name": "r²SCAN", "program": "dft", "known_error": "On oxides and halides that come out as metals without a U in our tests, it told rightly whether a magnet has a net moment or is an antiferromagnet in 25 of 44, and gave moments to 32 of 38 that have no magnetic order. Its competing phases and elements may have used any of our builds. Put on one zero, their energies agreed within 0.13 meV per atom in nine of ten, but about one magnetic run in fifty ended in another state."}, "notes": ["The moments are spins alone, and a site's is that within a sphere whose radius is about 0.4 of its atom's shortest bond.", "r²SCAN can give a metal moments that are too large, or that the real one lacks, and can choose the wrong order."], "caution": "Some of these results are doubtful; see the notes after them.", "structure": {"cell": {"a": 8.627}, "sites": [["Ba", "8c", 0.25, 0.25, 0.25], ["Y", "4a", 0, 0, 0], ["Zr", "4b", 0.5, 0.5, 0.5], ["O", "24e", 0.258, 0, 0]], "relaxed_in": "r²SCAN", "starting_structure": "a calculated one from the Materials Project"}, "values": {"magnetic_order": "ferromagnetic", "kind_of_order_is_decided_in_this_method": true, "net_moment_μB_per_formula_unit": 1.0, "magnetisation_T": 0.073, "site_moments_μB": {"O": 0.17}, "spin_polarisation_at_fermi_level_percent": -99, "whole_band_gap_of_the_insulating_spin_eV": 4.95, "list_of_orders": [{"order": "parallel spins", "energy_meV_per_magnetic_atom": 0}, {"order": "no moments", "energy_meV_per_magnetic_atom": 8.4}]}, "ground_state": {"method": "r²SCAN", "program": "dft", "energy_above_hull_meV_per_atom": 92}, "notes_on_the_results": {"notes": ["By their coarse meshes of k-points, the list's energies can be several meV off.", "The polarisation is averaged over about 0.1 eV, and is negative since it favours the minority spin.", "This is the lowest state found from ten collinear starts. The list's distances and energies, per O, are from rougher runs with fewer k-points, on the structure relaxed from parallel spins. With the full k-points, and relaxed only where that promised a gain, the best other state lies 7.4 meV per O higher.", "It is a half-metal, with its gap in the majority spin. The crystal's carriers and moments are those of holes in its anions' p bands. A functional without exact exchange spreads such holes too far, and so can a hybrid on the same symmetric structure. A real crystal would probably trap them, on single anions or in bonds between two, and not be a magnetic metal."]}}